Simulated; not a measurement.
{"formula": "Sr3MgIrO6", "space_group": "R-3c", "property": "effective masses", "method": {"name": "r²SCAN without spin–orbit coupling or phonons, as the bare bands' conductivity masses, averaged over each edge's carriers at 300 K", "program": "The DFT code and BoltzTraP2 26.3.1", "known_error": "Our tests don't cover masses that fail their checks, or that are from a gap under 0.1 eV."}, "notes": ["Carrier masses, by BoltzTraP2 on the DFT code's bands in r²SCAN without spin–orbit coupling, whose gap is 0.08 eV. They are averaged over the carriers in all of a band edge's valleys at 300 K, with one relaxation time, and over magnetic domains. Below, k is in the reciprocal axes of the conventional cell. The figures in these notes are only a guide, and aren't given as values.", "The remaining notes are on the crystal's structure and ground state.", "The ground state's two gaps alone don't show whether spin–orbit coupling has inverted the bands.", "The magnetic orders were compared without spin–orbit coupling, which is strong on Ir, and can change which is lowest.", "r²SCAN can choose the wrong magnetic order, or give one to a crystal that really has none."], "caution": "Some of these results are doubtful; see the notes after them.", "values": {"electron_mass_mₑ": null, "hole_mass_mₑ": null}, "structure": {"cell": {"a": 9.643, "c": 11.097}, "sites": [["Sr", "18e", 0.3649, 0, 0.25], ["Mg", "6a", 0, 0, 0.25], ["Ir", "6b", 0, 0, 0], ["O", "36f", 0.0205, 0.1718, 0.3847]], "relaxed_in": "r²SCAN", "starting_structure": "a calculated one from the Materials Project"}, "ground_state": {"method": "r²SCAN", "program": "dft", "energy_above_hull_meV_per_atom": 0, "magnetic_order": "ferromagnetic", "kind_of_order_is_decided_in_this_method": false}, "notes_on_the_results": {"notes": ["Electrons, whose edge lies at a point near k = (0.14, 0, 0.45): 8.01 mₑ in the ab plane and 2.49 along c, with a harmonic mean of 4.60. Their density-of-states mass, that of one band with both spins which would hold as many carriers as all their valleys do, is 4.34 mₑ. At the edge's own wavevector, the next band of its spin lies 0.11 eV higher. Among the states within 0.1 eV of the edge, that vertical distance falls to zero. The other spin's edge lies about 3.04 eV higher.", "Holes, whose edge lies at the zone-boundary point k = (0.5, 0.5, 0): 3.62 mₑ in the ab plane and 1.35 along c, with a harmonic mean of 2.32. Their density-of-states mass, that of one band with both spins which would hold as many carriers as all their valleys do, is 1.86 mₑ. At the edge's own wavevector, the next band of its spin lies 0.22 eV lower. Among the states within 0.1 eV of the edge, that vertical distance falls to about 0.13 eV. The other spin's edge lies about 0.22 eV lower.", "With a gap under 0.1 eV the masses are unsure, since a slight error in the levels could close it, or change a light mass greatly.", "The remaining notes are on the crystal's structure and ground state.", "The magnetic order is undecided, since the lowest states are too close to rank with confidence.", "A distortion to a lower symmetry strains the crystal by up to 1.1% and shifts atoms by up to 0.05 Å, which is averaged out in the structure that is given.", "Without a U, the gap in r²SCAN of a compound with moments on an open d shell can be several times too narrow."]}, "run_times": {"this_property": ["r²SCAN single point with band energies, 6 runs (22 atoms, 320 k-points, spin-polarised): from 45 s (bands at 1 k-point) to 1.9 min (bands at 320 k-points) on 16 vCPUs (AMD EPYC), summing to 9.2 min.", "BoltzTraP2, band interpolation and Boltzmann transport (22 atoms, 8 bands, 556 irreducible k-points): 7 s on 4 vCPUs (AMD EPYC).", "Together these used 2.4 vCPU-hours."]}}